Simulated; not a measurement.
{"formula": "K2LiAsBr6", "space_group": "R-3", "property": "Bader charges", "method": {"name": "r²SCAN+rVV10, with Bader's analysis of the density", "program": "our DFT code", "known_error": "In our tests on over 100 crystals, our DFT code's and VASP's mean charges of an element differed by 0.01 e in the median, and by about 0.3 e at most, in perchlorates, where our DFT code's match a calculation with all the electrons."}, "notes": ["A Bader charge is not an oxidation state: in a salt it's usually smaller, and in an alloy it also counts how the atoms share the space.", "Our own script averages the atoms' charges, and gives any maximum of the density on a bond between two like atoms of a non-metal or metalloid to those atoms.", "The remaining notes are on the crystal's structure and ground state.", "The gap of a halide in r²SCAN+rVV10 is typically 25 to 35% too narrow, by our tests."], "values": {"mean_charges_e": {"K": 0.87, "Li": 0.91, "As": 1.09, "Br": -0.62}, "mean_basin_volumes_Å3": {"K": 22.7, "Li": 3.9, "As": 15.5, "Br": 37.5}}, "structure": {"cell": {"a": 7.52, "c": 17.76}, "sites": [["K", "6c", 0, 0, 0.2483], ["Li", "3a", 0, 0, 0], ["As", "3b", 0, 0, 0.5], ["Br", "18f", 0.0074, 0.4365, 0.2508]], "relaxed_in": "r²SCAN+rVV10", "starting_structure": "a calculated one from the Alexandria database"}, "ground_state": {"method": "r²SCAN+rVV10", "program": "our DFT code", "energy_above_hull_meV_per_atom": 30, "magnetic_order": "none"}, "notes_on_the_results": {"notes": ["The remaining notes are on the crystal's structure and ground state.", "The crystal's relaxation began in space group R3 with 10 atoms in the primitive cell, and ended within 0.03 Å of the higher symmetry of space group R-3."]}, "run_times": {"this_property": ["Our DFT code, r²SCAN+rVV10 single point with Bader charges (10 atoms, 5×5×5 k-mesh): 33 s on 4 vCPUs (Intel Xeon)."]}}